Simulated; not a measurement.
{"step": "Ti(N(CH3)2)2Cl2* → Ti(N(CH3)2)2Cl* + Cl*", "covered_by": "I*, 7 in the cell, or 5.1 a nm²", "face": "C54-TiSi₂(111)", "about": "Part of a network of reactions for the thermal atomic layer deposition of TiSi2 on itself. The slab was cut from the crystal at rev-vdW-DF2's lattice (a = 4.805, b = 8.267, c = 8.541 Å), and is 6.9 Å thick, with its lowest 42% of atoms held and Si outermost. In rev-vdW-DF2 it had the lowest surface energy of 26 endings of 9 low-index faces that aren't polar, each in its smallest cell, at chemical potentials midway between those of the film's equilibria with its two neighbouring solids. In rev-vdW-DF2's tests of this slab with Cl, CO and an adatom, a finer k-mesh than the energies' moved an energy of adsorption by up to 0.01 eV (1.1%), a wider cell (where the site was the same) by 0.006 eV (0.5%), and more held layers by 0.04 eV (3.5%), where the percentages are of those energies' mean size. The film is taken to be this form of the crystal, though it may grow in another, or be amorphous.", "method": "Plane-wave PAW DFT in our DFT code. rev-vdW-DF2 made the structures and vibrations, from starts that learned potentials proposed, and r²SCAN+rVV10, optB88-vdW and RPBE are single points on those structures. optB88-vdW is close kin to rev-vdW-DF2, so their agreement shows little. RPBE has no dispersion, so it binds large fragments too weakly, to the slab and to each other. A star marks what is adsorbed. Energies are electronic, with no zero-point energy unless they say so. PET-MAD ran with D3 dispersion. The slab is Ti24Si48, with its lowest 30 atoms held, in a cell of 1.36 nm² by 27.5 Å, with a dipole correction. Its k-mesh is 2×2 shifted for structures and 3×3 for energies, which are extrapolated from a Gaussian smearing of 0.2 eV. Each energy had a search for lower electronic states. rev-vdW-DF2's also tested for a magnet, and the other methods have spin only where it found one. In a bond or a structure the slab's atoms are marked (s) and the layer's (l), and z is from the slab's highest atom under the layer alone. Atoms count as bonded within 1.22 times the sum of their covalent radii plus 0.1 Å, and hollows of different stacking aren't told apart. Wavenumbers are with the slab held still, so by the reduced mass the stretch of a bond to one of its atoms is too low, by up to about half where that atom is much the lighter. The layer is held still too, so the stretch of a heavy atom's bond to one of its light atoms can be several times too low. The layer's copies are spectators, and whatever the equation names is added to them. Every structure has that same count, which stay whole on the slab but are arranged anew, and its energy is taken against the layer alone, as its own search arranged it, which needn't be the lowest way. What is added can squeeze the spectators into the rest of a small cell, which can cost more than on a wide face at this coverage. Only a metal atom that is added, bare or in a complex, may bond to spectators, and not if one of its ligands is their like. Any other bond to one counts as another species, and so as another step. Whether such a layer would form, or last at a process's temperature, isn't tested here. Each reactant and product is at its lowest found, in a cell of its own with the whole layer. But Ti(N(CH3)2)2Cl2* was sought by landing the free molecule, so a lower form may lie behind a barrier. A path may pass through such a form, and the values still count from the given one.", "the_layer_alone_in_rev-vdW-DF2": {"copies_by_their_bonds": {"I to 1 Si and 1 Ti": 6, "I to 1 Si": 1}}, "search": "The learned potential PET-MAD began 18 scans and 40 guesses with the bonds half made, tried tops in 64 further arrangements of the spectators, and refined the lowest. DFT tried 1 of its lowest paths, and a lower one may exist. Moves between sites, of the spectators too, are taken to be faster than the step.", "known_errors": ["Against 15 barriers of small molecules on Ru, Rh, Ir and NiAl, derived from measurements (three are those of functionals that match molecular beams, one of them RPBE), the mean absolute error was 0.41 eV (46% of the mean size) in rev-vdW-DF2, 0.50 (55%) in r²SCAN+rVV10, 0.35 (39%) in optB88-vdW and 0.16 (18%) in RPBE. On average rev-vdW-DF2 put the 7 from the gas 0.56 eV (77%) too low, the 5 splittings on the surface 0.29 eV (31%) too low and the 3 recombinations 0.28 eV (22%) too high. In rev-vdW-DF2, 29 differences between them of over 0.2 eV (0.87 on average) were 58% off, and 86% had the right sign. So rev-vdW-DF2 missed our pass mark (0.2 eV and 25%, with differences under 50% off and 85% right in sign). RPBE met it. Trends between faces are barely tested. No measured case had a halogen, a precursor or a large ligand, or was on Mo or a silicide.", "In all 26 whole reactions that were checked against tabulated enthalpies (of metal halides, carbonyls and RuO₄), all four methods put the way from the gaseous precursor to the film too far uphill, by a mean 1.6 to 1.9 eV a molecule (47% to 57% of the mean size). Their spread doesn't show this error, and how it's shared among the steps is unknown.", "That check is of clean faces. Among spectators only two values were checked, water's binding among O on Ru and CO's barrier to burning among O on Rh (with 0.44 of a layer, against the measured 0.5), and the mean absolute error was 0.18 eV (20% of the mean size) in rev-vdW-DF2, 0.33 (37%) in r²SCAN+rVV10, 0.18 (21%) in optB88-vdW and 0.27 (30%) in RPBE. These are too few for a pass.", "A lower arrangement may exist. A fragment that is no step's reactant has seldom had such a start.", "Of 161 random states and tops on covered faces, a search twice as long from another seed found one lower by over 0.1 eV for 29 (18%), by 1.12 eV at most, and only a higher one for 25. It found one for 1 of the 2 that had none.", "In 14 random cases with no spin in the narrower cells, VASP's r²SCAN+rVV10 gave the saddles' heights over their two ends within 0.008 eV of this program's on average (1.0% of their mean size), and 0.04 eV at worst."], "outcome": "The top is a saddle that was converged on DFT's forces, with a negative curvature along its mode. DFT relaxations from its two sides gave the structures before and after it. Those could stop at 0.05 eV/Å, so either may be a shelf and no true minimum.", "top_above_the_reactants_eV": {"covered": {"rev-vdW-DF2": 0.39, "r²SCAN+rVV10": 0.39, "optB88-vdW": 0.36, "RPBE": 0.74, "range": "0.38 eV, 81% of their mean size (0.03 eV without RPBE)"}, "clean": {"rev-vdW-DF2": 0.85, "r²SCAN+rVV10": 0.95, "optB88-vdW": 0.89, "RPBE": 0.91}}, "top_above_the_free_molecule_eV": {"covered": {"rev-vdW-DF2": -0.24, "r²SCAN+rVV10": -0.29, "optB88-vdW": -0.49, "RPBE": 1.53, "range": "2.02 eV, 317% of their mean size (0.25 eV without RPBE)", "signs": "differ, but only by RPBE's"}, "clean": {"rev-vdW-DF2": -0.88, "r²SCAN+rVV10": -0.89, "optB88-vdW": -0.94, "RPBE": 1.08}}, "rise_of_the_top_from_the_clean_face_eV": {"rev-vdW-DF2": 0.64, "r²SCAN+rVV10": 0.6, "optB88-vdW": 0.44, "RPBE": 0.44, "range": "0.20 eV, 38% of their mean size (0.20 eV without RPBE)", "signs": "agree"}, "rates": {"about": "By transition-state theory, at kT/h over the highest in free energy of the top and the two sides, with no tunnelling, diffusion or count of equivalent paths. Where two fragments meet, a constant is per site, and is to be multiplied by both coverages. The adsorbate's atoms vibrate harmonically on a rigid slab, with imaginary modes and those under 50 cm⁻¹ raised to that, which understates the entropy of what is loosely bound. They leave out the layer's own vibrations and the entropy of its arrangements. The products apart have no energy here, so no rise to them is counted.", "°C": [200, 300, 400], "forward": {"rev-vdW-DF2_zero_point_change_to_the_top_eV": -0.01, "rev-vdW-DF2_prefactor_over_the_top_at_300_°C_per_s": "6.6e+11", "log10_rate_constant_per_s": {"rev-vdW-DF2": [7.8, 8.5, 9.0], "r²SCAN+rVV10": [7.8, 8.5, 9.0], "optB88-vdW": [8.1, 8.8, 9.3], "RPBE": [4.0, 5.4, 6.4], "range": [4.1, 3.4, 2.9], "range_without_RPBE": [0.3, 0.3, 0.3]}}, "from_the_gas": {"about": "Of an ideal gas that is trapped at every collision, and then either leaves or takes this step, on 15 sites a nm². It assumes a free way to where the path begins, which may be a ready hole in the layer, so the real chance may be orders of magnitude lower.", "collisions_per_site_and_s_at_10_Pa": [5600.0, 5100.0, 4700.0], "log10_chance_per_collision_if_the_way_in_is_free": {"rev-vdW-DF2": [-3.9, -4.2, -4.4], "r²SCAN+rVV10": [-3.4, -3.8, -4.0], "optB88-vdW": [-1.2, -2.0, -2.4], "RPBE": [-22.7, -19.7, -17.5], "range": [21.5, 17.7, 15.1], "range_without_RPBE": [2.7, 2.2, 2.0]}}}, "in_rev-vdW-DF2": {"apart": {"Ti(N(CH3)2)2Cl2*": "no bond to the slab"}, "along_the_path": {"before": {"eV_against_the_top_on_the_structures_mesh": -0.04, "parting_Ti1–Cl20_Å": 2.54, "bonded": "Cl to 1 Ti; Ti to a spectator's I"}, "top": {"eV_against_the_top_on_the_structures_mesh": 0.0, "parting_Ti1–Cl20_Å": 2.94, "bonded": "Cl to 1 Si and 1 Ti; Ti to a spectator's I"}, "after": {"eV_against_the_top_on_the_structures_mesh": -0.13, "parting_Ti1–Cl20_Å": 3.77, "bonded": "Cl to 1 Si and 1 Ti; Ti to a spectator's I"}}, "at_the_top": {"bonds_to_the_slab_Å": {"Cl20–Ti(s)": [2.55], "Cl20–Si(s)": [2.68]}, "own_bonds_Å": {"Ti1–N6": 1.88, "C2–N6": 1.45, "N6–C7": 1.45, "Ti1–N15": 1.87, "C11–N15": 1.45, "N15–C16": 1.45, "Ti1–Cl20": 2.94, "Ti1–Cl21": 2.25}, "bader_charge_e": -0.05, "bader_charges_e": {"Ti1": 1.87, "C2": 0.33, "N6": -1.09, "C7": 0.33, "C11": 0.33, "N15": -1.09, "C16": 0.34, "Cl20": -0.65, "Cl21": -0.59}, "work_function_eV": {"the_layer_alone": 4.95, "with_it": 4.93}, "wavenumbers_cm-1": "36i 31 53 57 63 75 82 96 99 110 115 125 130 162 181 202 204 215 220 244 293 320 328 339 396 572 599 933 941 1038 1039 1042 1047 1091 1093 1136 1141 1237 1240 1376 1382 1402 1405 1408 1412 1421 1425 1427 1431 1444 1447 2861 2871 2881 2885 2912 2914 2929 2933 2981 3000 3008 3023", "to_the_nearest_spectators_Å": ["Ti1–I(l) 2.76", "H18–I(l) 3.11", "H12–I(l) 3.19"], "structure_Å": "Ti1 0.00 0.00 3.88; C2 2.19 -2.02 3.75; H3 1.36 -2.66 3.45; H4 2.95 -2.05 2.95; H5 2.66 -2.44 4.67; N6 1.75 -0.66 3.97; C7 2.82 0.23 4.41; H8 2.46 1.26 4.52; H9 3.22 -0.10 5.39; H10 3.65 0.23 3.68; C11 -2.43 -1.48 3.19; H12 -2.48 -2.45 2.64; H13 -3.33 -1.41 3.83; H14 -2.48 -0.67 2.45; N15 -1.23 -1.41 3.98; C16 -1.16 -2.36 5.07; H17 -0.20 -2.28 5.61; H18 -1.25 -3.39 4.69; H19 -1.98 -2.18 5.80; Cl20 0.18 -1.02 1.13; Cl21 -0.26 0.96 5.90; Ti(s) -0.69 -0.51 -1.21; Si(s) 1.19 -2.15 -1.09; I(l) -0.50 2.34 2.49; I(l) -0.15 -5.18 2.39; I(l) -4.00 -5.06 1.60"}}, "notes": ["Ti(N(CH3)2)2Cl2* is bound differently on the clean face (Ti to 2 Si and 1 Ti; N to 1 Si (×2)), so the two faces' values are of unlike states.", "The two faces' tops are bound in unlike ways, so their difference includes a change of path.", "In RPBE the reactant lies above the free molecule at this structure, so barriers and rates from that state mean little there."], "doubts": ["The barrier to getting through the layer from the gas has no estimate here, and may be what limits this step."], "run_times": ["a search for a fragment's layers with the learned potential PET-MAD (90 atoms): 1,979 s on 16 vCPUs (AMD EPYC).", "anneals by molecular dynamics, and relaxations with a learned potential, and not DFT (79 atoms): 85 s on one shared H100.", "relaxations with a learned potential, and not DFT (79 atoms): 1 s on one shared H100.", "rev-vdW-DF2 relaxation of a slab in our DFT code, 5 runs (79 atoms): 54 to 145 s each on 16 vCPUs (AMD EPYC).", "rev-vdW-DF2 single point on a slab in our DFT code, with a search for lower electronic states, 4 runs (79 to 100 atoms): 38 to 513 s each on 16 vCPUs (AMD EPYC, Intel Xeon).", "a search for a fragment's poses with the learned potential PET-MAD (93 atoms): 564 s on 16 vCPUs (AMD EPYC).", "a search for a step's saddles with the learned potential PET-MAD, 2 runs (93 to 100 atoms): 525 to 1,295 s each on 16 vCPUs (AMD EPYC).", "a search for a fragment's poses among spectators with the learned potential PET-MAD (100 atoms): 552 s on 16 vCPUs (AMD EPYC).", "rev-vdW-DF2 search for a saddle and its ends in our DFT code, with the learned potential PET-MAD choosing the steps (100 atoms): 436 s on 16 vCPUs (AMD EPYC).", "r²SCAN+rVV10 single point on a slab in our DFT code, with a search for lower electronic states, 2 runs (79 to 100 atoms): 146 to 157 s each on 16 vCPUs (AMD EPYC).", "optB88-vdW single point on a slab in our DFT code, with a search for lower electronic states, 2 runs (79 to 100 atoms): 47 to 80 s each on 16 vCPUs (AMD EPYC, Intel Xeon).", "RPBE single point on a slab in our DFT code, with a search for lower electronic states, 2 runs (79 to 100 atoms): 49 to 82 s each on 16 vCPUs (AMD EPYC, Intel Xeon).", "rev-vdW-DF2 force constants of an adsorbate by finite differences in our DFT code, 4 runs (100 atoms): 515 to 605 s each on 16 vCPUs (AMD EPYC)."]}